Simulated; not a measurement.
{"material": "amorphous SiO₂/largely crystalline HfO₂ with an oxide layer of 50% Al and 50% Zr", "family": "dipole layers between amorphous silica and largely crystalline hafnia", "design": {"dopant": "Al", "codopant": "Zr", "share": 50}, "added_cations_1e14_per_cm2": {"Al": 3.63, "Zr": 3.63}, "method": "Learned potentials made this structure. NEP89 quenched the two films, and PET-MAD relaxed them, and then, with every mass set to 25 u, melted the middle of the stack at 5000 K, held it at 3200 K for 4.5 ps, cooled it to 1400 K in 9 ps and then to 100 K, and relaxed it. r²SCAN at 500 eV (PAW, Γ point, dipole correction) then relaxed it for up to 12 steps, towards 0.12 eV/Å. Atoms tagged 0 stayed where the potentials put them, and those tagged 2 moved as one body. The undoped stacks' and crystalline oxides' values were calculated beforehand in the DFT code, with the same PAW files. A threshold shift is the vacuum step of a blank, which is the same stack with a layer of HfO₂, less this stack's.", "check_against_measurements": "This method missed its check: for six elements, differences between mean shifts were 0.32 V off, where 0.25 was allowed and predicting no change gives 0.44. That supports a large change's direction, and not its size. The other quantities are unchecked. Measured with Al alone, in other stacks: +40 mV for each 10¹⁴/cm² (Suarez-Segovia et al., IEEE Electron Device Letters), and +0.12 V for 0.56 nm of its oxide (Zheng et al., IEEE Transactions on Electron Devices, 2022). No measured shift was compared for Zr.", "limits": "There is no silicon channel, gate metal or fixed charge, and the layer was put at the interface by hand. The potentials have no explicit long-range electrostatics. PET-MAD's energies favour large dipoles more than r²SCAN's do, so it probably exaggerates differences between layers. The slab's free faces can set its gap. The melt's height is fixed by an assumed volume for each oxide, which the added thickness mostly repeats.", "note": "This is one small glass. Its step scatters from glass to glass by 0.6 to 1.2 V, depending on the layer, so only the mean of many is a prediction. A state's shares are as the DFT code divides it among the atoms, and another division would give other shares.", "zero_of_the_shifts": "The blank only adds HfO₂ to HfO₂, which should shift nothing, yet its vacuum step lies 0.26 ± 0.05 V from that of the stack with no layer, for an unknown cause. So the zero of these shifts is unsure by about that much, and those from the blank were mostly more negative than the measured ones.", "threshold_shift_of_all_cells_V": {"mean": 0.092, "standard_error": 0.076, "cells": 128, "mean_from_the_stack_with_no_layer": 0.357}, "r2SCAN": {"vacuum_step_hafnia_less_silica_eV": -2.262, "slab_gap_eV": 3.997, "highest_filled_state_shares": {"O": 0.95, "Si": 0.03, "Hf": 0.0, "Al": 0.01, "Zr": 0.01}, "lowest_empty_state_shares": {"O": 0.39, "Si": 0.0, "Hf": 0.58, "Al": 0.0, "Zr": 0.03}, "threshold_shift_V": 0.84, "largest_force_left_eV_per_angstrom": 0.075, "dopants": {"Al": {"effective_coordination_number": 4.51, "oxygen_bond_angstrom": 1.826, "share_of_its_oxygens_on_Si": 0.53, "share_of_its_oxygens_on_Hf": 0.4}, "Zr": {"effective_coordination_number": 4.64, "oxygen_bond_angstrom": 2.025, "share_of_its_oxygens_on_Si": 0.5, "share_of_its_oxygens_on_Hf": 0.39}}, "Si_O_Si_bridges": 38, "oxygens_on_one_Si": 20, "O_O_bonds": 0}, "structure_from_the_learned_potentials": {"cell_angstrom": [10.5, 10.5, 29.0], "elements": "O O Si O O O O O O Si Si O Si Si Si O O O Si O O O Si O O O Si Si O O Si O O O Si O Si O O Si O O O O O Si O Si O Si Si O O Si Si Si O O O O O Si O O O O Si Si O O O O Hf Hf O Hf O O Hf O Hf O O Hf Hf O Hf O Hf O O O O O O Hf O O O O O Hf O Hf O O Hf Hf O O Hf O O O O O O O O O Hf O O O O Hf O O Hf Hf Hf O O Hf O Hf Hf O O O O O Hf O Al O O O Al O O Zr O Al Zr Zr O O Al O O Zr O O O O", "tags": "1000010001111101010001000001111010010001110111011001110010010001001010101112121211112221212222111111221111212121222121221211221211112222222211221111111111111111111111", "positions_angstrom": [[5.6, 4.14, 10.229], [2.27, 1.735, 8.414], [4.449, 5.534, 6.216], [8.019, 7.15, 5.224], [8.524, 3.012, 6.448], [1.25, 6.717, 10.787], [5.318, 6.712, 5.475], [0.569, 9.319, 8.664], [6.514, 10.289, 7.714], [2.058, 2.762, 9.724], [3.957, 8.682, 9.756], [5.571, 8.643, 9.509], [8.796, 1.845, 15.398], [9.861, 6.862, 14.594], [6.81, 8.898, 8.531], [0.508, 9.012, 17.99], [5.598, 1.404, 5.851], [8.311, 9.043, 9.17], [6.651, 0.181, 6.116], [6.735, 7.722, 7.421], [9.37, 0.597, 7.867], [0.888, 3.035, 15.368], [8.494, 4.187, 7.561], [1.124, 5.967, 8.339], [9.398, 8.479, 6.914], [2.342, 7.92, 7.192], [1.857, 1.486, 6.826], [0.441, 5.95, 11.952], [3.024, 2.056, 10.832], [7.085, 5.103, 12.183], [4.086, 3.9, 16.112], [7.057, 4.287, 8.261], [8.188, 3.149, 10.709], [2.818, 5.676, 6.122], [5.484, 4.293, 8.606], [6.267, 2.699, 12.424], [4.62, 2.615, 6.349], [8.17, 0.663, 5.679], [8.886, 5.684, 7.144], [4.907, 9.068, 12.556], [0.585, 5.593, 17.803], [3.849, 8.913, 13.784], [1.88, 10.378, 6.594], [3.907, 9.207, 11.278], [1.562, 5.231, 12.798], [2.138, 6.024, 9.634], [4.791, 5.529, 7.811], [6.793, 3.77, 11.336], [5.893, 10.326, 12.838], [1.972, 9.331, 7.827], [1.638, 6.504, 6.873], [9.949, 4.953, 11.098], [10.176, 8.256, 15.415], [9.679, 3.604, 10.227], [9.27, 1.555, 6.544], [6.573, 7.714, 5.802], [3.364, 7.141, 9.558], [0.367, 1.914, 6.267], [4.869, 4.063, 5.616], [0.535, 2.678, 10.351], [4.868, 2.918, 7.95], [9.285, 6.987, 6.262], [3.149, 9.836, 8.819], [10.164, 6.964, 12.975], [9.59, 3.572, 8.589], [6.321, 9.27, 5.329], [2.634, 1.623, 12.319], [9.541, 9.507, 8.171], [1.609, 0.355, 12.531], [3.066, 2.214, 6.029], [2.504, 4.385, 9.697], [0.346, 6.641, 5.871], [3.891, 1.783, 18.766], [8.43, 2.093, 19.708], [2.031, 0.933, 18.111], [2.984, 0.572, 22.239], [4.581, 7.06, 18.822], [8.234, 9.664, 21.76], [4.415, 5.032, 19.404], [6.483, 7.259, 23.774], [1.306, 10.194, 19.48], [5.419, 3.217, 18.731], [7.529, 1.751, 17.859], [6.508, 0.006, 16.931], [9.984, 5.82, 22.25], [2.98, 4.446, 23.724], [8.238, 3.155, 23.347], [4.953, 10.432, 18.344], [4.736, 8.407, 23.344], [6.204, 8.639, 16.432], [1.236, 6.936, 21.958], [4.733, 1.69, 21.954], [4.735, 6.938, 21.956], [2.982, 9.696, 23.707], [10.199, 2.75, 20.249], [8.154, 9.362, 19.65], [5.579, 3.329, 15.719], [9.275, 1.949, 13.858], [3.841, 1.52, 13.363], [10.168, 5.634, 20.147], [9.983, 7.258, 23.773], [2.984, 5.819, 22.25], [3.181, 0.379, 20.177], [0.998, 4.042, 19.58], [1.87, 0.575, 15.525], [6.464, 8.44, 19.807], [6.483, 5.822, 22.248], [4.51, 8.915, 19.688], [9.988, 2.005, 23.767], [2.961, 3.317, 19.628], [8.234, 8.41, 23.345], [9.815, 0.258, 19.994], [8.239, 4.414, 21.768], [1.238, 1.69, 21.948], [1.23, 9.661, 21.76], [6.998, 0.63, 20.141], [6.486, 9.702, 23.716], [3.458, 8.148, 16.583], [4.74, 9.662, 21.761], [9.989, 4.448, 23.725], [0.831, 7.087, 19.052], [2.984, 2.002, 23.774], [6.317, 5.61, 20.19], [4.266, 5.042, 17.302], [4.73, 4.412, 21.768], [4.734, 3.155, 23.349], [2.377, 8.462, 19.596], [6.485, 4.448, 23.718], [8.063, 5.909, 19.343], [5.117, 7.033, 16.762], [5.739, 1.482, 13.832], [2.515, 5.762, 19.951], [8.233, 6.939, 21.956], [9.986, 0.57, 22.241], [6.484, 2.008, 23.77], [1.234, 8.405, 23.345], [6.484, 0.573, 22.242], [2.987, 7.256, 23.776], [9.984, 9.7, 23.716], [8.236, 1.69, 21.954], [7.068, 5.762, 17.584], [3.35, 2.615, 16.886], [1.237, 3.154, 23.346], [1.234, 4.41, 21.765], [9.844, 9.441, 16.676], [1.638, 2.712, 13.074], [8.328, 9.682, 17.617], [8.271, 6.63, 14.696], [1.654, 4.2, 14.141], [3.17, 4.398, 14.94], [9.848, 0.683, 15.984], [6.945, 3.682, 17.276], [8.266, 3.964, 18.915], [1.629, 1.998, 16.724], [6.665, 6.393, 13.583], [3.425, 9.73, 15.455], [8.816, 3.353, 16.133], [0.641, 3.122, 17.755], [0.014, 4.282, 16.492], [0.149, 5.489, 15.148], [5.394, 6.126, 15.033], [0.616, 1.204, 14.02], [5.873, 7.793, 12.484], [7.312, 1.183, 15.329], [9.253, 7.669, 19.325], [4.958, 0.475, 15.65]]}, "structure_after_r2SCAN": {"cell_angstrom": [10.5, 10.5, 29.0], "elements": "O O Si O O O O O O Si Si O Si Si Si O O O Si O O O Si O O O Si Si O O Si O O O Si O Si O O Si O O O O O Si O Si O Si Si O O Si Si Si O O O O O Si O O O O Si Si O O O O Hf Hf O Hf O O Hf O Hf O O Hf Hf O Hf O Hf O O O O O O Hf O O O O O Hf O Hf O O Hf Hf O O Hf O O O O O O O O O Hf O O O O Hf O O Hf Hf Hf O O Hf O Hf Hf O O O O O Hf O Al O O O Al O O Zr O Al Zr Zr O O Al O O Zr O O O O", "tags": "1000010001111101010001000001111010010001110111011001110010010001001010101112121211112221212222111111221111212121222121221211221211112222222211221111111111111111111111", "positions_angstrom": [[5.573, 4.002, 10.222], [2.27, 1.735, 8.414], [4.449, 5.534, 6.216], [8.019, 7.15, 5.224], [8.524, 3.012, 6.448], [1.211, 6.515, 10.888], [5.318, 6.712, 5.475], [0.569, 9.319, 8.664], [6.514, 10.289, 7.714], [1.991, 2.7, 9.744], [3.929, 8.639, 9.73], [5.546, 8.618, 9.487], [8.482, 1.275, 15.43], [9.612, 6.403, 14.592], [6.81, 8.898, 8.531], [0.038, 8.382, 18.035], [5.598, 1.404, 5.851], [8.309, 9.044, 9.171], [6.651, 0.181, 6.116], [6.735, 7.722, 7.421], [9.37, 0.597, 7.867], [0.485, 2.489, 15.314], [8.494, 4.187, 7.561], [1.124, 5.967, 8.339], [9.398, 8.479, 6.914], [2.342, 7.92, 7.192], [1.857, 1.486, 6.826], [0.324, 5.695, 11.962], [2.886, 1.934, 10.871], [6.934, 4.62, 12.352], [3.673, 3.249, 16.087], [7.057, 4.287, 8.261], [8.108, 2.905, 10.676], [2.818, 5.676, 6.122], [5.484, 4.293, 8.606], [6.083, 2.222, 12.283], [4.62, 2.615, 6.349], [8.17, 0.663, 5.679], [8.886, 5.684, 7.144], [4.739, 8.699, 12.56], [0.057, 5.055, 17.745], [3.607, 8.437, 13.704], [1.88, 10.378, 6.594], [3.842, 9.1, 11.27], [1.333, 4.817, 12.794], [2.095, 5.956, 9.662], [4.791, 5.529, 7.811], [6.668, 3.403, 11.331], [5.745, 9.888, 13.003], [1.972, 9.331, 7.827], [1.638, 6.504, 6.873], [9.768, 4.825, 11.064], [9.903, 7.755, 15.459], [9.578, 3.461, 10.211], [9.27, 1.555, 6.544], [6.573, 7.714, 5.802], [3.293, 7.103, 9.578], [0.367, 1.914, 6.267], [4.869, 4.063, 5.616], [0.456, 2.575, 10.34], [4.868, 2.918, 7.95], [9.285, 6.987, 6.262], [3.149, 9.836, 8.819], [10.033, 6.651, 13.029], [9.59, 3.572, 8.589], [6.321, 9.27, 5.329], [2.408, 1.31, 12.26], [9.541, 9.507, 8.171], [1.374, 0.034, 12.351], [3.066, 2.214, 6.029], [2.449, 4.312, 9.714], [0.346, 6.641, 5.871], [3.416, 1.124, 18.727], [7.895, 1.52, 19.781], [1.54, 0.293, 18.058], [2.478, -0.184, 22.228], [4.083, 6.408, 18.763], [7.728, 8.908, 21.749], [3.948, 4.372, 19.358], [5.977, 6.503, 23.762], [0.834, 9.562, 19.467], [4.955, 2.55, 18.695], [7.104, 1.144, 17.915], [6.075, -0.586, 16.9], [9.478, 5.064, 22.239], [2.474, 3.689, 23.713], [7.731, 2.399, 23.335], [4.485, 9.791, 18.296], [4.229, 7.65, 23.333], [5.765, 8.031, 16.457], [0.729, 6.18, 21.947], [4.226, 0.934, 21.942], [4.228, 6.182, 21.944], [2.476, 8.94, 23.696], [9.74, 2.038, 20.138], [7.682, 8.736, 19.613], [5.17, 2.704, 15.662], [8.922, 1.347, 13.87], [3.609, 1.126, 13.308], [9.675, 4.938, 20.131], [9.476, 6.502, 23.762], [2.478, 5.063, 22.239], [2.706, -0.279, 20.155], [0.542, 3.38, 19.556], [1.517, 0.032, 15.391], [6.017, 7.735, 19.75], [5.977, 5.066, 22.236], [4.052, 8.247, 19.632], [9.482, 1.249, 23.756], [2.499, 2.653, 19.604], [7.728, 7.653, 23.334], [9.341, -0.446, 20.042], [7.733, 3.658, 21.756], [0.732, 0.933, 21.937], [0.723, 8.905, 21.749], [6.484, -0.063, 20.129], [5.98, 8.945, 23.705], [3.027, 7.556, 16.444], [4.233, 8.906, 21.75], [9.483, 3.692, 23.713], [0.342, 6.446, 19.077], [2.478, 1.246, 23.762], [5.812, 4.919, 20.173], [3.892, 4.391, 17.268], [4.223, 3.656, 21.756], [4.227, 2.399, 23.337], [1.923, 7.819, 19.579], [5.978, 3.692, 23.707], [7.554, 5.322, 19.324], [4.649, 6.429, 16.699], [5.491, 1.124, 13.805], [2.018, 5.08, 19.932], [7.726, 6.182, 21.945], [9.48, -0.186, 22.229], [5.978, 1.252, 23.758], [0.728, 7.649, 23.333], [5.978, -0.183, 22.23], [2.48, 6.5, 23.765], [9.477, 8.943, 23.704], [7.729, 0.933, 21.942], [6.638, 5.136, 17.56], [2.918, 1.974, 16.846], [0.731, 2.398, 23.335], [0.728, 3.654, 21.754], [9.463, 8.906, 16.698], [1.353, 2.309, 13.065], [7.913, 9.086, 17.583], [8.017, 6.198, 14.668], [1.259, 3.782, 14.146], [2.77, 3.87, 14.973], [9.543, 0.175, 16.09], [6.532, 3.05, 17.269], [7.741, 3.358, 18.962], [1.17, 1.379, 16.662], [6.38, 5.99, 13.593], [3.084, 9.19, 15.374], [8.438, 2.795, 16.15], [0.28, 2.58, 17.698], [-0.378, 3.737, 16.453], [-0.16, 4.948, 15.08], [5.082, 5.574, 14.981], [0.323, 0.743, 13.885], [5.638, 7.376, 12.405], [6.984, 0.652, 15.384], [8.79, 7.036, 19.37], [4.606, -0.064, 15.605]]}, "run_times": ["melt and quench of 2 cells with the learned potential PET-MAD, 64 runs (166 atoms): 2,160 to 4,729 s each on 4 vCPUs (Intel Xeon).", "r²SCAN relaxation, 128 runs (166 atoms): 83 to 837 s each on 16 vCPUs (AMD EPYC, Intel Xeon).", "HSE06 single point, 4 runs (166 atoms): 379 to 714 s each on 16 vCPUs (AMD EPYC, Intel Xeon)."]}